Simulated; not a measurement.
{"formula": "C11H10Cl2N4OZn", "space_group": "Fdd2", "property": "second-order optical susceptibility", "method": {"name": "r²SCAN perturbation theory to third order, for the electrons at low frequency with the ions held, on the structure from r²SCAN+rVV10", "program": "The DFT code, with our own scripts for the figures over directions", "known_error": "In our tests on 17 crystals with gaps over 1.5 eV in r²SCAN, a main entry was typically 15% from the one measured with infrared light and at worst 3 times it, in NaNO₂, and small entries were far rougher."}, "notes": ["The response has local fields but no excitons, and keeps r²SCAN's own gap, which is about 3.6 eV on its k-mesh, though a mesh can miss the band edges.", "d is half of χ⁽²⁾, in Voigt's notation with x, y and z along a, b and c. Symmetry, and Kleinman's at low frequency, gives the entries that aren't listed, and all change sign in the inverted crystal.", "A powder's d is Kurtz and Perry's root mean square over orientations, which ignores phase matching. The largest d is a size, without its sign.", "Miller's ratio is the powder's d over the cube of the mean linear susceptibility.", "The groups that contain hydrogen are held in one orientation here. In a real crystal such groups often turn or are disordered, which can average their share of the effect away.", "r²SCAN can make the gap of an oxide of Zn far too narrow and the electrons' response too large, as in our tests it made ZnO's d₃₃ three times what Zu et al. (arXiv:2304.14532) measured.", "The remaining notes are on the crystal's structure and ground state.", "The gap in r²SCAN+rVV10 is typically 20 to 30% too narrow, by our tests."], "structure": {"cell": {"a": 9.725, "b": 17.949, "c": 15.838}, "sites": [["Zn", "8a", 0, 0, 0.0029], ["C", "8a", 0, 0, 0.3195], ["C", "16b", 0.0165, 0.3806, 0.0334], ["C", "16b", 0.0312, 0.1881, 0.5616], ["C", "16b", 0.0355, 0.2781, 0.1293], ["C", "16b", 0.0656, 0.1284, 0.8937], ["C", "16b", 0.1254, 0.4142, 0.0753], ["O", "8a", 0, 0, 0.3967], ["N", "16b", 0.1073, 0.4727, 0.7723], ["N", "16b", 0.1097, 0.0611, 0.9192], ["H", "16b", 0.0186, 0.3475, 0.4294], ["H", "16b", 0.0046, 0.2236, 0.1518], ["H", "16b", 0.0311, 0.0919, 0.48], ["H", "16b", 0.0897, 0.4577, 0.7112], ["H", "16b", 0.0866, 0.2182, 0.8058], ["Cl", "16b", 0.1165, 0.172, 0.3247]], "relaxed_in": "r²SCAN+rVV10", "starting_structure": "a measured one from the Crystallography Open Database"}, "values": {"powder_d_pm_per_V": 1.83, "largest_d_with_pump_and_harmonic_polarised_alike_pm_per_V": 2.81, "light_polarised_for_that_d": "at θ = 48° from z and φ = 0° from x", "d_pm_per_V": {"d31": -2.11, "d33": -1.58, "d32": -0.79}, "refractive_indices_for_light_polarised": {"along a": 1.698, "along b": 1.633, "along c": 1.633}, "miller_ratio_pm_per_V": 0.348}, "ground_state": {"method": "r²SCAN+rVV10", "program": "dft", "energy_above_hull_meV_per_atom": 191, "magnetic_order": "none"}, "run_times": {"this_property": ["r²SCAN DFPT Raman tensors and χ⁽²⁾ with their ground state (58 atoms, 2×2×2 k-mesh, further k-points of its own for the field's response): 2.8 min on 16 vCPUs (Intel Xeon)."]}}